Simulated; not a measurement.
{"formula": "MgNb4VO12", "space_group": "P1", "property": "magnetic ground state among collinear orders", "method": {"name": "r²SCAN+U (U = 1 eV on V)", "program": "dft", "known_error": "On oxides and halides with a U in our tests, it told rightly whether a magnet has a net moment or is an antiferromagnet in 158 of 184, missed measured ordered moments by 0.3 μB on average, and gave an order to 10 of 11 that really have none. Its competing phases and elements may have used any of our builds. Put on one zero, their energies agreed within 0.13 meV per atom in nine of ten, but about one magnetic run in fifty ended in another state."}, "notes": ["The moments are spins alone, and a site's is that within a sphere whose radius is about 0.4 of its atom's shortest bond.", "A label such as Nb4 counts that element's sites, in the structure's order.", "In our tests on oxides, the gap in r²SCAN with a U missed measured ones by 0.5 eV on average, and was about as often too wide as too narrow."], "caution": "Some of these results are doubtful; see the notes after them.", "structure": {"cell": {"a": 5.194, "b": 5.596, "c": 7.556, "alpha": 94.47, "beta": 90.79, "gamma": 89.82}, "sites": [["Mg", "1a", -0.005, -0.011, 0.0053], ["Nb", "1a", 0.0103, 0.5764, 0.2075], ["Nb", "1a", -0.0251, 0.579, 0.7003], ["Nb", "1a", 0.4682, 0.1145, 0.7328], ["Nb", "1a", 0.5111, 0.1215, 0.2251], ["V", "1a", 0.4977, 0.7289, 0.4117], ["O", "1a", 0.1362, 0.5939, 0.4658], ["O", "1a", 0.1709, 0.2676, 0.1471], ["O", "1a", 0.1925, 0.9117, 0.7869], ["O", "1a", 0.2881, 0.8021, 0.1793], ["O", "1a", 0.3004, 0.3995, 0.7739], ["O", "1a", 0.4033, 0.0866, 0.4721], ["O", "1a", 0.6336, 0.1037, 0.9782], ["O", "1a", 0.6764, 0.4243, 0.2892], ["O", "1a", 0.6931, 0.786, 0.6509], ["O", "1a", 0.7896, 0.8929, 0.2644], ["O", "1a", 0.8012, 0.2966, 0.6753], ["O", "1a", 0.9099, 0.6243, 0.9702]], "relaxed_in": "r²SCAN+U (U = 1 eV on V)", "starting_structure": "a calculated one from the Materials Project"}, "values": {"magnetic_order": "antiferromagnetic", "kind_of_order_is_decided_in_this_method": true, "net_moment_μB_per_formula_unit": 0.0, "site_moments_μB": {"Nb4": [0.04, -0.04], "V": [1.98, -1.98]}, "list_of_orders": [{"order": "the ground state's order (spins opposed in all of the V–V pairs at 5.19 Å, all at 5.60 Å and none at 7.56 Å)", "energy_meV_per_magnetic_atom": -6.4}, {"order": "spins opposed in all of the V–V pairs at 5.19 Å, all at 5.60 Å and all at 7.56 Å", "energy_meV_per_magnetic_atom": -6.3}, {"order": "spins opposed in none of the V–V pairs at 5.19 Å, all at 5.60 Å and all at 7.56 Å", "energy_meV_per_magnetic_atom": -6.1}, {"order": "spins opposed in none of the V–V pairs at 5.19 Å, all at 5.60 Å and none at 7.56 Å", "energy_meV_per_magnetic_atom": -6.0}, {"order": "parallel spins", "energy_meV_per_magnetic_atom": 0}]}, "ground_state": {"method": "r²SCAN+U", "program": "dft", "energy_above_hull_meV_per_atom": 98}, "notes_on_the_results": {"notes": ["By their coarse meshes of k-points, the list's energies can be several meV off.", "Another structure of this formula, one from the Materials Project in space group P1 too but with its atoms arranged differently, lies 33 meV per atom below the crystal.", "Spins are opposed in all of the V–V pairs at 5.19 Å and in all at 5.60 Å. The spins form alternating (110) layers, 3.8 Å apart.", "This is the lowest state found from nine collinear starts. The list's distances and energies, per V, are from rougher runs with fewer k-points, on the structure relaxed from parallel spins. With the full k-points, and relaxed only where that promised a gain, this state lies 6.4 meV per V below parallel spins. Relaxing this order promised next to no gain, so its structure is the one to which the parallel start relaxed. The list leaves out further states, from −1.8 up.", "The electrons with a U may settle in several states, and this is the lowest that a search found in this cell."]}}